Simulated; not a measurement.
{"formula": "Y2NiIrZn", "space_group": "Imm2", "property": "optical response and colour of a metal", "method": {"name": "r²SCAN", "program": "dft", "known_error": "In our tests on 21 metals, its reflectance near 633 nm missed the measured one by 4 percentage points in the median, but by 19 to 28 in copper, TiN and AuAl₂, and in an earlier test by 38 in VN."}, "notes": ["The spectrum is that of independent particles, without local fields or spin–orbit coupling. The free electrons' damping isn't calculated, but taken as 0.1 eV. The transitions between bands are smeared by 0.1 eV, and their lifetimes, which would smooth peaks and dips, are left out.", "A reflectance is a flat surface's at normal incidence, and the colour is that of its mirror reflection in daylight. They and ε are means over polarisations. The film is free-standing and has that mean ε, and the sunlight is AM1.5G. The sphere is far smaller than the wavelength, and a value for a range is a mean over photon energy.", "The lowest plasmon is taken as the first energy at which ε₁ rises through zero with an ε₂ under 2, or under 5 if that zero is sharp. The strongest peak of energy loss can lie far higher. Over 8 eV ε₁ often grazes zero, so the plasmon can be many eV wide, and another zero could have counted. Its energy hasn't been tested against measurement."], "values": {"unscreened_plasma_energy_of_free_electrons_eV": 3.32, "least_unscreened_plasma_energy_over_polarisations_eV": 2.49, "polarisation_of_plasmon_and_onset": "along a", "lowest_plasmon_eV": 13.18, "interband_onset_eV": null, "reflectance_percent": {"450 nm": 49, "550 nm": 49, "633 nm": 49, "650 nm": 51}, "permittivity_at_633_nm": {"ε1": 1.5, "ε2": 16}, "interband_ε2": {"0.5 eV": 62, "0.75 eV": 46, "1 eV": 31, "1.25 eV": 24, "1.5 eV": 20, "2 eV": 16, "3 eV": 13, "5 eV": 6.8}, "colour_CIELAB": {"L*": 75, "a*": 0, "b*": -1, "C*": 1}, "sunlight_absorbed_by_an_opaque_piece_percent": 43, "daylight_through_a_10_nm_film_percent": 27, "width_of_hyperbolic_range_eV": 0.0, "absorption_of_a_small_sphere_in_water_um2_per_um3": {"400 to 700 nm": 16, "700 to 1350 nm": 5.8}, "mean_interband_ε2_from_800_to_2500_nm": 35}, "structure": {"cell": {"a": 4.163, "b": 8.258, "c": 5.575}, "sites": [["Y", "4d", 0, 0.2976, 0], ["Ni", "2a", 0, 0, 0.2537], ["Ir", "2a", 0, 0, 0.7155], ["Zn", "2b", 0, 0.5, 0.5033]], "relaxed_in": "r²SCAN", "starting_structure": "a calculated one from the Open Quantum Materials Database"}, "ground_state": {"method": "r²SCAN", "program": "dft", "energy_above_hull_meV_per_atom": 0, "magnetic_order": "none"}, "notes_on_the_results": {"notes": ["The free electrons' plasma energy is 3.32 eV (4.5 along a, 2.6 along b and 2.5 along c). The plasmon is given for light polarised along a, where the crystal conducts best. That polarisation's ε₁ first rises through zero at 2.12 eV, but with an ε₂ of 11 that is too damped to count as a plasmon. The lowest zero that is sharp, or has little loss, is the plasmon at 13.18 eV.", "For light polarised along a, the ε₂ of the transitions between bands is already over 1 at 0.3 eV, the lowest energy that is looked at, so no onset is given. A clear window, in which it stays under 1 just above the plasmon, is looked for only where the plasmon lies under 5 eV.", "At 633 nm, by axis, ε is −3.8 + 11i along a, 2.9 + 11i along b and 5.3 + 26i along c. Depending on the polarisation, it reflects 52% along a, 40% along b and 55% along c, a contrast of 15 points.", "The absorption of a small sphere of it in water has no strong, clear peak between 0.5 and 5 eV, but rises to 76 μm² per μm³ by 5 eV. The sphere's plasmon needs ε₁ near −3.5 and a small ε₂.", "From 0.54 eV to 2.11 eV, ε₁ is negative for one polarisation and positive for another, and that is the widest of several such stretches. But to count as hyperbolic it has to be larger in size than ε₂ in both, and no such range is 0.05 eV wide. Within that stretch it comes nearest at 1.16 eV, where ε is −20 + 28i along a, −6.8 + 26i along b and 9.8 + 26i along c."]}, "run_times": {"this_property": ["r²SCAN single point with independent-particle optics (5 atoms, 768 k-points, 384-point k-mesh for the optics, 85 bands, k·p interpolation between the k-points): 80 s on 4 vCPUs (AMD EPYC)."]}}